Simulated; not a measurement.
{"formula": "La4Cd2TlIn", "space_group": "R-3m", "property": "plasma frequency and Fermi velocity", "method": {"name": "r²SCAN", "program": "The DFT code and BoltzTraP2 26.3.1", "known_error": "In our tests on 28 metals, its plasma frequencies missed the measured ones by 13% in the median and were mostly too high, most of all in the magnets Fe and FeSn, at 1.7 and 2.6 times the measured."}, "notes": ["BoltzTraP2 interpolated the bands from 663 irreducible k-points. The sums over the Fermi surface are at 300 K, without spin–orbit coupling. The plasma frequency is Drude's, unscreened. All electrons are taken to have one mean free path λ, which isn't calculated. Correlations that make electrons heavier are left out.", "These are the figures of the magnetic order that is given, and can change much with that order."], "caution": "The crystal's structure or ground state is in some doubt; see the notes after the results.", "values": {"plasma_frequency_eV": 2.64, "rms_fermi_velocity_1e5_m_per_s": 4.02, "resistivity_times_mean_free_path_1e-16_ohm_m2": 33.4, "lowest_plasma_frequency_eV": 2.63, "highest_plasma_frequency_eV": 2.64, "resistivity_times_mean_free_path_along_best_axis_1e-16_ohm_m2": 33.3, "resistivity_times_mean_free_path_along_worst_axis_1e-16_ohm_m2": 33.5, "spin_polarisation_of_current_percent": 16}, "structure": {"cell": {"a": 5.591, "c": 27.398}, "sites": [["La", "6c", 0, 0, 0.1249], ["La", "6c", 0, 0, 0.3749], ["Cd", "6c", 0, 0, 0.2492], ["Tl", "3a", 0, 0, 0], ["In", "3b", 0, 0, 0.5]], "relaxed_in": "r²SCAN", "starting_structure": "a calculated one from the Alexandria database"}, "ground_state": {"method": "r²SCAN", "program": "dft", "energy_above_hull_meV_per_atom": 0, "magnetic_order": "ferromagnetic"}, "notes_on_the_results": {"notes": ["The plasma frequency is 2.64 eV in the ab plane and 2.63 along c, with a root mean square of 2.64.", "The resistivity times λ is 33.5 × 10⁻¹⁶ Ω m² in the ab plane and 33.3 along c, with a harmonic mean of 33.4.", "The mean plasma frequency is 2.01 eV for the majority spin and 1.71 eV for the minority spin, which add in squares. In these sums the two spins have 0.26 and 0.25 states per eV and atom, with root-mean-square velocities of 4.28 and 3.73 × 10⁵ m/s. With one relaxation time, the current's spin polarisation is 16%, in favour of the majority spin.", "The remaining notes are on the crystal's structure and ground state.", "DFT often gives a metal weak moments that the real one lacks, so this one's may not be real."]}, "run_times": {"this_property": ["r²SCAN single point with band energies, 7 runs (8 atoms, 392 k-points, spin-polarised): from 23 s (bands at 266 k-points) to 68 s (bands at 663 k-points) on 16 vCPUs, summing to 5.0 min.", "BoltzTraP2, band interpolation and Boltzmann transport, 4 runs (8 atoms): from 7 s (14 bands, 42 irreducible k-points) to 12 s (15 bands, 663 irreducible k-points) on 4 vCPUs (Intel Xeon), summing to 38 s.", "Together these used 82 vCPU-minutes."]}}